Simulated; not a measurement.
{"formula": "V5MoCr6", "space_group": "Cmmm", "property": "magnetic ground state among collinear orders", "method": {"name": "r²SCAN", "program": "dft", "known_error": "On metals of V to Ni other than oxides and halides in our tests, it told rightly whether a magnet has a net moment or is an antiferromagnet in 82 of 96, made strong magnets' net moments 14% too large on average, and gave moments to 13 of 22 that have no magnetic order. Its competing phases and elements may have used any of our builds. Put on one zero, their energies agreed within 0.13 meV per atom in nine of ten, but about one magnetic run in fifty ended in another state."}, "notes": ["The moments are spins alone, and a site's is that within a sphere whose radius is about 0.4 of its atom's shortest bond.", "A label such as V1 counts that element's sites, in the structure's order.", "Moments that are too large can reverse the polarisation's sign, as they do in iron.", "r²SCAN puts the magnetic metals Cr, Fe and Co too low in energy beside many of their compounds, so one that has been made can seem unstable, most of all where that element is among its competing phases.", "In our tests r²SCAN made most magnetic metals' net moments too large, a few by over half. A weak moment can be several times too large, and even a large one may not be real."], "caution": "Some of these results are doubtful; see the notes after them.", "structure": {"cell": {"a": 4.181, "b": 12.54, "c": 5.915}, "sites": [["V", "2a", 0, 0, 0], ["V", "4i", 0, 0.3331, 0], ["V", "4j", 0, 0.3301, 0.5], ["Mo", "2d", 0, 0, 0.5], ["Cr", "4l", 0, 0.5, 0.2487], ["Cr", "8n", 0, 0.1671, 0.2485]], "relaxed_in": "r²SCAN", "starting_structure": "a calculated one from the Alexandria database"}, "values": {"magnetic_order": "ferrimagnetic", "kind_of_order_is_decided_in_this_method": true, "net_moment_μB_per_formula_unit": 3.35, "magnetisation_T": 0.25, "site_moments_μB": {"V1": -1.12, "V2": -1.0, "V3": -1.06, "Mo": -0.65, "Cr1": 1.57, "Cr2": 1.6}, "spin_polarisation_at_fermi_level_percent": -63, "list_of_orders": [{"order": "the ground state's order (spins opposed in all of the Cr2–V3 pairs at 2.53 Å, all of the Cr2–V2 pairs at 2.55 Å and none of the Cr1–Cr1 pairs at 2.94 Å)", "energy_meV_per_magnetic_atom": 0}, {"order": "spins opposed in none of the Cr2–V3 pairs at 2.53 Å, 2/3 of the Cr2–V2 pairs at 2.55 Å and none of the Cr1–Cr1 pairs at 2.94 Å (0.5 to 1.0 μB on V and 1.0 to 1.4 μB on Cr)", "energy_meV_per_magnetic_atom": 20}, {"order": "spins opposed in all of the Cr1–Cr1 pairs at 2.94 Å (no moment on V, no moment on Mo and 0.2 μB on Cr)", "energy_meV_per_magnetic_atom": 37}]}, "ground_state": {"method": "r²SCAN", "program": "dft", "energy_above_hull_meV_per_atom": 66}, "notes_on_the_results": {"notes": ["By their coarse meshes of k-points, the list's energies can be several meV off.", "The polarisation is averaged over about 0.1 eV, and is negative since it favours the minority spin.", "Spins are opposed in all of the Cr2–V3 pairs at 2.53 Å and in all of the Cr2–V2 pairs at 2.55 Å.", "This is the lowest state found from 84 collinear starts. The list's distances and energies, per V or Cr atom, are from rougher runs with fewer k-points, on the structure relaxed from parallel spins. Some spins of a parallel start turned over by themselves, so there is no relaxed parallel state to compare with. The list leaves out the state without moments, which lies at +37."]}}